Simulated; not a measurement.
{"molecule": "WOF", "what": "How fluorooxotungsten ionises, takes up an electron and breaks into ions, in the gas", "formula": "FOW", "about": "Each species is calculated as one molecule in vacuum, in its lowest form found. Molecules are chosen to fill series, and some have never been made.", "series": ["The ions of MOF, in the gas", "The ions of W(O)X, in the gas", "The ions of WOₙF, in the gas", "The ions of WOFₙ, in the gas", "Ions by the loss of O from MOF, in the gas", "Ions by the loss of O from W(O)X, in the gas", "Ions by the loss of O from WOFₙ, in the gas", "Ions by the loss of F from MOF, in the gas", "Ions by the loss of X from W(O)X, in the gas", "Ions by the loss of F from WOₙF, in the gas", "Ions by the loss of F from WOFₙ, in the gas"], "method": {"program": "PySCF 2.15.1, with density fitting. Our own code converges most of its orbitals, by direct minimisation, moves the atoms, and does some of its sums in a faster order.", "structures": "Relaxed in ωB97X-D3(BJ) and def2-TZVP (def2-SVP on C and H past 12 atoms), with core potentials beyond Kr, and with diffuse s and p functions for an anion. Differences of its forces gave the harmonic vibrations. Hirshfeld's charges and spins rest on spherical, spin-restricted Hartree–Fock atoms in their ground configurations, with fractional fillings.", "search": "A neutral's shapes, conformers and spins were searched with the learned potential OrbMol-v2, and then with DFT. Each ion was relaxed in its likely spins, first in def2-SVP, from the neutral's structure, from forms that the potential proposed and, with up to 8 atoms, from stretched and bent ones. It's the lowest form that any start reached, even if its bonds changed. Other isomers weren't searched for, and may lie lower.", "energies": "Differences of single points on those structures, with all electrons and scalar relativity (X2C), in x2c-TZVPPall with diffuse s, p and d functions (on H, x2c-TZVPall with a diffuse s). Each electronic state is the lowest found in ωB97X-D3(BJ), and the other methods start from it. Open shells are unrestricted, and so is a singlet where that was found to lower it. The main method is ωB97M-V, whose VV10 term is added after convergence, and B2GP-PLYP is a double hybrid. Each species has the spin that is lowest in ωB97M-V, unless all three other functionals put another lower. PBE0, and r²SCAN more so, tend to spread a hole or an extra electron too widely, which makes such ions too stable. An anion counts only if it holds its electron, in ωB97M-V and at its own structure, since the energy of one that doesn't depends on the basis.", "CCSD(T)": "On BHandHLYP's determinant of the same state, in x2c-QZVPPall with diffuse s to f functions (on H, x2c-TZVPPall with diffuse s and p). The empty orbitals are cut to the natural ones with fillings over about 10⁻⁴, and MP2 adds the rest. The valence is correlated, with the outer core of groups 1 to 12 and the filled d shell of groups 13 and 14. It isn't extrapolated to a complete basis.", "shared_terms": "Every method's value includes the same spin–orbit shift, from two-component X2C with Boettger's screening, in a split-valence basis, with 30% exact and 70% non-collinear Slater exchange, whose spin part is scaled where a transition metal's spin would otherwise change. In tests that scaling itself lowered a state by up to 0.14 eV (2% of an ionisation energy), and which states had it isn't recorded. The shift can also miss much of a degenerate level's lowering, which matters most in small radicals of heavy metals. Adiabatic values and thresholds are for 0 K, with the same unscaled zero-point energies. Vertical ones have none. An affinity is positive where the anion lies below the neutral.", "neutrals_whose_search_was_refined_in_PBE0-D3(BJ)_in_dft": ["WF", "WO"]}, "checks_against_measurements": ["On 24 measured vertical ionisation energies of transition metals' compounds (d⁰ and d¹⁰ halides and oxides, metallocenes and two carbonyls), ωB97M-V is off by a mean of 0.22 eV (2.3%), which passes the limit of 5% that was set beforehand, as do its trends. It had no case like this one, so this counts as unchecked.", "On 23 measured adiabatic ionisation energies of transition metals' compounds (small oxides, carbonyls, Cp compounds and three monofluorides), ωB97M-V is off by a mean of 0.22 eV (2.9%), which passes the limit of 5% that was set beforehand, as do its trends. It had no case like this one, so this counts as unchecked.", "On 36 measured adiabatic electron affinities of transition metals' compounds (mostly oxides and carbonyls, with only two halides), ωB97M-V is off by a mean of 0.20 eV (9.8%), which passes the limit of 12% that was set beforehand, as do its trends. It had no case like this one, so this counts as unchecked.", "On 14 measured vertical detachment energies (two thirds of them of metal halides' closed-shell anions), ωB97M-V is off by a mean of 0.13 eV (2.7%), but that is too few to judge. It gave no value for 1 more. Its mean signed error is -2.0%, and its largest is 0.22 eV. Its differences between related molecules are 17% off, and 5 of the 5 that are clearly not zero have the right sign. The other methods' mean errors are PBE0-D3(BJ) 11.1% on 14, r²SCAN-D4 15.0% on 14, B2GP-PLYP-D3(BJ) 5.4% on 14, CCSD(T) 1.2% on 14.", "On 16 measured thresholds of dissociative ionisation (of halomethanes, three hydrides and three carbonyls), ωB97M-V is off by a mean of 0.25 eV (2.1%), which passes the limit of 3% that was set beforehand, as do its trends. It had no case like this one, so this counts as unchecked.", "Vertical affinities and the other thresholds have no check of their own."], "check_of_the_search": "120 of these molecules, of up to 25 atoms, were drawn at random and calculated again from other starts, with twice the search. Of 63 main-group ones, 59 kept their ionisation energies and adiabatic affinity within 0.05 eV (about 0.5% of an ionisation energy), and in 1 a value changed by over 0.2 eV or only one search found the ion. Of 57 with a transition metal, 54 kept their ionisation energies and adiabatic affinity within 0.05 eV (about 0.5% of an ionisation energy), and in none a value changed by over 0.2 eV or only one search found the ion.", "check_in_a_second_code": "Psi4 1.11 repeated ωB97M-V's single points for 56 small molecules drawn at random, from its own first guess and with no search for the electronic state. Of 99 adiabatic ionisation energies and affinities, 88 agree within 0.02 eV (about 0.2% of an ionisation energy, or 1% of an affinity), and 9 differ by over 0.1 eV. In 8 of those Psi4's total energies are the higher, as they would be if it stopped in a higher state. The median difference is 0.3 meV. ", "doubts": ["Some of these results are doubtful; see the notes after them."], "ionisation": {"vertical_ionisation_energy": {"eV": {"ωB97M-V": 9.43, "PBE0-D3(BJ)": 9.56, "r²SCAN-D4": 9.55, "B2GP-PLYP-D3(BJ)": 9.38, "CCSD(T)": 9.44}, "agreement": "They agree on its sign, and span 0.18 eV (2% of ωB97M-V's).", "of_which_eV": {"spin–orbit": -0.03}}, "adiabatic_ionisation_energy": {"eV": {"ωB97M-V": 8.79, "PBE0-D3(BJ)": 8.83, "r²SCAN-D4": 8.74, "B2GP-PLYP-D3(BJ)": 8.68, "CCSD(T)": 8.8}, "agreement": "They agree on its sign, and span 0.15 eV (2% of ωB97M-V's).", "of_which_eV": {"zero-point": 0.02, "spin–orbit": -0.05}}, "the_ion's_relaxation_from_the_neutral's_structure_in_ωB97M-V_eV": -0.64, "the_orbital_that_is_emptied_in_ωB97M-V": {"percent_on": {"W 6s": 52, "W 5d": 32, "O 2p": 9, "beyond the free atoms' filled and partly filled shells": 5}, "rms_radius_Å": 1.6, "without_that_electron_it_is_a": "triplet"}}, "attachment": {"vertical_electron_affinity": {"eV": {"ωB97M-V": 1.87, "PBE0-D3(BJ)": 1.59, "r²SCAN-D4": 1.45, "B2GP-PLYP-D3(BJ)": 1.73, "CCSD(T)": 1.76}, "agreement": "They agree on its sign, and span 0.42 eV (22% of ωB97M-V's).", "of_which_eV": {"spin–orbit": 0.04}}, "adiabatic_electron_affinity": {"eV": {"ωB97M-V": 1.93, "PBE0-D3(BJ)": 1.6, "r²SCAN-D4": 1.44, "B2GP-PLYP-D3(BJ)": 1.8, "CCSD(T)": 1.84}, "agreement": "They agree on its sign, and span 0.49 eV (25% of ωB97M-V's).", "of_which_eV": {"zero-point": 0.01, "spin–orbit": 0.02}}, "anion's_vertical_detachment_energy": {"eV": {"ωB97M-V": 2.08, "PBE0-D3(BJ)": 1.75, "r²SCAN-D4": 1.58, "B2GP-PLYP-D3(BJ)": 1.93, "CCSD(T)": 1.93}, "agreement": "They agree on its sign, and span 0.50 eV (24% of ωB97M-V's).", "of_which_eV": {"spin–orbit": 0.04}}, "the_ion's_relaxation_from_the_neutral's_structure_in_ωB97M-V_eV": -0.06, "the_extra_electron's_orbital_in_the_relaxed_anion_in_ωB97M-V": {"percent_on": {"W 6s": 72, "W 5d": 23}, "rms_radius_Å": 2.0, "without_that_electron_it_is_a": "quartet"}}, "breaking": {"a_threshold_is": "The least energy that an electron has to bring, for two parts at rest in their lowest forms. An ion can appear later than that, since no barrier or rate of breaking is calculated, and attachment happens only at the molecule's resonances, which aren't calculated either. A negative threshold means that the step gives out energy. To break a bond into neutrals or an ion pair, an electron usually has to excite the molecule first, which can take several eV more than the energy given. Only the breaks that are listed were calculated, and another, such as one within a ligand or the loss of H2 or HX, may need less.", "breaks": [{"parts": [{"species": "WF", "name": "tungsten monofluoride", "spins": {"WF": "sextet", "WF⁺": "quintet", "WF⁻": "quintet"}, "in_ωB97M-V_eV": {"adiabatic ionisation energy": 7.97, "adiabatic electron affinity": 1.36}}, {"species": "O", "name": "oxygen atom", "spins": {"O": "triplet", "O⁺": "quartet", "O⁻": "doublet"}, "in_ωB97M-V_eV": {"adiabatic ionisation energy": 13.79, "adiabatic electron affinity": 1.47}}], "thresholds": [{"bond dissociation energy at 0 K": "WOF → WF + O", "eV": {"ωB97M-V": 7.63, "PBE0-D3(BJ)": 7.53, "r²SCAN-D4": 7.83, "B2GP-PLYP-D3(BJ)": 7.96, "CCSD(T)": 7.8}, "agreement": "They agree on its sign, and span 0.43 eV (6% of ωB97M-V's).", "of_which_eV": {"zero-point": -0.07, "spin–orbit": 0.04}}, {"dissociative ionisation": "e⁻ + WOF → WF⁺ + O + 2 e⁻", "eV": {"ωB97M-V": 15.6, "PBE0-D3(BJ)": 15.62, "r²SCAN-D4": 15.92, "B2GP-PLYP-D3(BJ)": 15.89, "CCSD(T)": 15.8}, "agreement": "They agree on its sign, and span 0.32 eV (2% of ωB97M-V's).", "of_which_eV": {"zero-point": -0.07, "spin–orbit": -0.08}, "dissociation_energy_of_WOF⁺_into_these_in_ωB97M-V_eV": 6.81}, {"dissociative ionisation": "e⁻ + WOF → WF + O⁺ + 2 e⁻", "eV": {"ωB97M-V": 21.41, "PBE0-D3(BJ)": 21.36, "r²SCAN-D4": 21.52, "B2GP-PLYP-D3(BJ)": 21.61, "CCSD(T)": 21.3}, "agreement": "They agree on its sign, and span 0.31 eV (1% of ωB97M-V's).", "of_which_eV": {"zero-point": -0.07, "spin–orbit": 0.04}, "dissociation_energy_of_WOF⁺_into_these_in_ωB97M-V_eV": 12.63}, {"dissociative attachment": "e⁻ + WOF → WF⁻ + O", "eV": {"ωB97M-V": 6.27, "PBE0-D3(BJ)": 6.5, "r²SCAN-D4": 6.86, "B2GP-PLYP-D3(BJ)": 6.71, "CCSD(T)": 6.45}, "agreement": "They agree on its sign, and span 0.59 eV (9% of ωB97M-V's).", "of_which_eV": {"zero-point": -0.08, "spin–orbit": 0.02}, "dissociation_energy_of_WOF⁻_into_these_in_ωB97M-V_eV": 8.2}, {"dissociative attachment": "e⁻ + WOF → WF + O⁻", "eV": {"ωB97M-V": 6.16, "PBE0-D3(BJ)": 6.17, "r²SCAN-D4": 6.34, "B2GP-PLYP-D3(BJ)": 6.58, "CCSD(T)": 6.4}, "agreement": "They agree on its sign, and span 0.42 eV (7% of ωB97M-V's).", "of_which_eV": {"zero-point": -0.07, "spin–orbit": 0.04}, "dissociation_energy_of_WOF⁻_into_these_in_ωB97M-V_eV": 8.09}, {"ion pair": "e⁻ + WOF → WF⁺ + O⁻ + e⁻", "eV": {"ωB97M-V": 14.13, "PBE0-D3(BJ)": 14.25, "r²SCAN-D4": 14.43, "B2GP-PLYP-D3(BJ)": 14.51, "CCSD(T)": 14.4}, "agreement": "They agree on its sign, and span 0.38 eV (3% of ωB97M-V's).", "of_which_eV": {"zero-point": -0.07, "spin–orbit": -0.08}}]}, {"parts": [{"species": "WO", "name": "tungsten monoxide", "spins": {"WO": "triplet", "WO⁺": "quartet", "WO⁻": "quartet"}, "in_ωB97M-V_eV": {"adiabatic ionisation energy": 8.07, "adiabatic electron affinity": 0.99}}, {"species": "F", "name": "fluorine atom", "spins": {"F": "doublet", "F⁺": "triplet", "F⁻": "singlet"}, "in_ωB97M-V_eV": {"adiabatic ionisation energy": 17.43, "adiabatic electron affinity": 3.34}}], "thresholds": [{"bond dissociation energy at 0 K": "WOF → WO + F", "eV": {"ωB97M-V": 5.77, "PBE0-D3(BJ)": 5.98, "r²SCAN-D4": 6.32, "B2GP-PLYP-D3(BJ)": 5.8, "CCSD(T)": 5.73}, "agreement": "They agree on its sign, and span 0.59 eV (10% of ωB97M-V's).", "of_which_eV": {"zero-point": -0.04, "spin–orbit": -0.03}}, {"dissociative ionisation": "e⁻ + WOF → WO⁺ + F + 2 e⁻", "eV": {"ωB97M-V": 13.84, "PBE0-D3(BJ)": 13.72, "r²SCAN-D4": 13.91, "B2GP-PLYP-D3(BJ)": 13.68, "CCSD(T)": 13.69}, "agreement": "They agree on its sign, and span 0.23 eV (2% of ωB97M-V's).", "of_which_eV": {"zero-point": -0.04, "spin–orbit": 0.01}, "dissociation_energy_of_WOF⁺_into_these_in_ωB97M-V_eV": 5.06}, {"dissociative ionisation": "e⁻ + WOF → WO + F⁺ + 2 e⁻", "eV": {"ωB97M-V": 23.2, "PBE0-D3(BJ)": 23.41, "r²SCAN-D4": 23.85, "B2GP-PLYP-D3(BJ)": 23.17, "CCSD(T)": 23.06}, "agreement": "They agree on its sign, and span 0.79 eV (3% of ωB97M-V's).", "of_which_eV": {"zero-point": -0.04, "spin–orbit": -0.03}, "dissociation_energy_of_WOF⁺_into_these_in_ωB97M-V_eV": 14.41}, {"dissociative attachment": "e⁻ + WOF → WO⁻ + F", "eV": {"ωB97M-V": 4.79, "PBE0-D3(BJ)": 4.93, "r²SCAN-D4": 5.16, "B2GP-PLYP-D3(BJ)": 4.96, "CCSD(T)": 4.8}, "agreement": "They agree on its sign, and span 0.37 eV (8% of ωB97M-V's).", "of_which_eV": {"zero-point": -0.06, "spin–orbit": -0.14}, "dissociation_energy_of_WOF⁻_into_these_in_ωB97M-V_eV": 6.72}, {"dissociative attachment": "e⁻ + WOF → WO + F⁻", "eV": {"ωB97M-V": 2.44, "PBE0-D3(BJ)": 2.76, "r²SCAN-D4": 3.04, "B2GP-PLYP-D3(BJ)": 2.44, "CCSD(T)": 2.39}, "agreement": "They agree on its sign, and span 0.65 eV (27% of ωB97M-V's).", "of_which_eV": {"zero-point": -0.04, "spin–orbit": -0.03}, "dissociation_energy_of_WOF⁻_into_these_in_ωB97M-V_eV": 4.37}, {"ion pair": "e⁻ + WOF → WO⁺ + F⁻ + e⁻", "eV": {"ωB97M-V": 10.51, "PBE0-D3(BJ)": 10.5, "r²SCAN-D4": 10.62, "B2GP-PLYP-D3(BJ)": 10.33, "CCSD(T)": 10.35}, "agreement": "They agree on its sign, and span 0.29 eV (3% of ωB97M-V's).", "of_which_eV": {"zero-point": -0.04, "spin–orbit": 0.01}}]}], "notes": ["In ωB97M-V the lowest dissociative ionisation here is e⁻ + WOF → WO⁺ + F + 2 e⁻, at 13.84 eV. It's the lowest in the other methods too.", "In ωB97M-V the lowest dissociative attachment here is e⁻ + WOF → WO + F⁻, at 2.44 eV. It's the lowest in the other methods too."]}, "structures": [{"species": "WOF", "spin": "quartet", "⟨S²⟩_in_ωB97M-V": 3.77, "spins_relaxed": ["doublet", "quartet"], "electronic_energies_of_other_low_spins_over_this_one_eV": {"doublet": {"ωB97M-V": 0.39, "PBE0-D3(BJ)": 0.53, "r²SCAN-D4": 0.33, "B2GP-PLYP-D3(BJ)": 0.44, "note": "This is a mixture of spins (⟨S²⟩ is 1.49 in ωB97M-V), so the pure doublet's gap may differ much."}}, "starts_relaxed": {"by the learned potential": 18, "by DFT": 10}, "in_ωB97X-D3(BJ)": {"parts": [{"part": "W", "count": 1, "Hirshfeld_charge_e": 0.61, "Hirshfeld_spin": 2.98}, {"part": "O", "count": 1, "distances_Å": {"W–O": 1.692}, "Hirshfeld_charge_e": -0.35, "Hirshfeld_spin": -0.02}, {"part": "F", "count": 1, "distances_Å": {"W–F": 1.901}, "Hirshfeld_charge_e": -0.26, "Hirshfeld_spin": 0.04}], "angles_degrees": {"F–W–O": [145]}, "zero_point_energy_eV": 0.114, "harmonic_wavenumbers_cm⁻¹": "149 641 1056", "atoms_Å": "W 0.000 0.000 0.000; O -0.681 0.498 1.466; F 0.901 -1.412 -0.899"}}, {"species": "WOF⁺", "spin": "triplet", "⟨S²⟩_in_ωB97M-V": 2.01, "spins_relaxed": ["singlet", "triplet", "quintet"], "electronic_energies_of_other_low_spins_over_this_one_eV": {"singlet": {"ωB97M-V": 0.28, "PBE0-D3(BJ)": 0.34, "r²SCAN-D4": 0.23, "B2GP-PLYP-D3(BJ)": 0.29, "note": "This is a mixture of spins (⟨S²⟩ is 0.97 in ωB97M-V), so the pure singlet's gap may differ much. It's probably about twice as large."}}, "starts_relaxed": {"by the learned potential": 60, "by DFT": 18}, "in_ωB97X-D3(BJ)": {"parts": [{"part": "W", "count": 1, "Hirshfeld_charge_e": 1.25, "Hirshfeld_spin": 1.97}, {"part": "O", "count": 1, "distances_Å": {"W–O": 1.641}, "Hirshfeld_charge_e": -0.15, "Hirshfeld_spin": -0.04}, {"part": "F", "count": 1, "distances_Å": {"W–F": 1.814}, "Hirshfeld_charge_e": -0.11, "Hirshfeld_spin": 0.07}], "angles_degrees": {"F–W–O": [112]}, "zero_point_energy_eV": 0.133, "harmonic_wavenumbers_cm⁻¹": "235 759 1157", "atoms_Å": "W 0.000 0.000 0.000; O -0.574 0.055 1.536; F 0.771 -1.594 -0.395"}}, {"species": "WOF⁻", "spin": "triplet", "⟨S²⟩_in_ωB97M-V": 2.03, "spins_relaxed": ["singlet", "triplet", "quintet"], "electronic_energies_of_other_low_spins_over_this_one_eV": {"singlet": {"ωB97M-V": 0.36, "PBE0-D3(BJ)": 0.26, "r²SCAN-D4": -0.08, "B2GP-PLYP-D3(BJ)": 0.27, "note": "This is a mixture of spins (⟨S²⟩ is 1.00 in ωB97M-V), so the pure singlet's gap may differ much. It's probably about twice as large."}}, "starts_relaxed": {"by the learned potential": 60, "by DFT": 18}, "in_ωB97X-D3(BJ)": {"parts": [{"part": "W", "count": 1, "Hirshfeld_charge_e": -0.17, "Hirshfeld_spin": 2.05}, {"part": "O", "count": 1, "distances_Å": {"W–O": 1.728}, "Hirshfeld_charge_e": -0.49, "Hirshfeld_spin": -0.06}, {"part": "F", "count": 1, "distances_Å": {"W–F": 1.953}, "Hirshfeld_charge_e": -0.35, "Hirshfeld_spin": 0.01}], "angles_degrees": {"F–W–O": [164]}, "zero_point_energy_eV": 0.1, "harmonic_wavenumbers_cm⁻¹": "64 554 988", "atoms_Å": "W 0.000 0.000 0.000; O -0.611 1.045 1.232; F 1.161 -1.062 -1.157"}}], "notes_on_the_results": {"doubts": ["CCSD(T) is unsure, since its triples move it by 0.63 eV for e⁻ + WOF → WF + O⁺ + 2 e⁻.", "The methods disagree on the spin of WOF⁻: the singlet is lower in r²SCAN-D4, by up to 0.08 eV. The relaxed WOF⁻ is taken as the triplet in every method.", "The methods disagree on the spin of WO: the singlet is lower in r²SCAN-D4, by up to 0.03 eV. The relaxed WO is taken as the triplet in every method."]}, "run_times": ["search over shapes, conformers and spins, with the learned potential OrbMol-v2 (3 atoms): 14 s on 4 vCPUs (AMD EPYC).", "ωB97X-D3(BJ) relaxations of a neutral species, with its vibrations, and its single points in four functionals and with spin–orbit coupling, and its ions at that structure, its Hartree–Fock orbitals and its dipole in small fields, in PySCF, 5 runs (1 to 3 atoms): 14 to 643 s each on 4 vCPUs (AMD EPYC).", "CCSD(T) in a quadruple-zeta basis, in PySCF, 9 runs (2 to 3 atoms): 55 to 272 s each on 8 vCPUs (AMD EPYC, Intel Xeon).", "search over the ions' shapes, conformers and spins, with the learned potential OrbMol-v2 (3 atoms): 33 s on 4 vCPUs (AMD EPYC).", "ωB97X-D3(BJ) relaxations of a cation, with its vibrations, and its single points in four functionals and with spin–orbit coupling, in PySCF, 5 runs (1 to 3 atoms): 7 to 464 s each on 4 vCPUs (AMD EPYC).", "ωB97X-D3(BJ) relaxations of an anion, with its vibrations, and its single points in four functionals and with spin–orbit coupling, in PySCF, 5 runs (1 to 3 atoms): 10 to 450 s each on 4 vCPUs (AMD EPYC, Intel Xeon).", "CCSD(T) in a quadruple-zeta basis, in PySCF, 9 runs (1 to 2 atoms): 5 to 152 s each on 4 vCPUs (AMD EPYC)."]}